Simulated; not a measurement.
{"formula": "FeS", "space_group": "P4/nmm", "property": "Bader charges", "method": {"name": "r²SCAN+rVV10, with Bader's analysis of the density", "program": "our DFT code", "known_error": "In our tests on over 100 crystals, our DFT code's and VASP's mean charges of an element differed by 0.01 e in the median, and by about 0.3 e at most, in perchlorates, where our DFT code's match a calculation with all the electrons."}, "notes": ["A Bader charge is not an oxidation state: in a salt it's usually smaller, and in an alloy it also counts how the atoms share the space.", "Our own script averages the atoms' charges, and gives any maximum of the density on a bond between two like atoms of a non-metal or metalloid to those atoms.", "The remaining notes are on the crystal's structure and ground state.", "In square sheets of Fe in tetrahedra, r²SCAN gives moments that are too large, and often a gap. Real crystals with such sheets are mostly metals, with smaller moments or, as in FeSe and LiFeAs, no magnetic order.", "r²SCAN+rVV10 can choose the wrong magnetic order, or give one to a crystal that really has none."], "caution": "The crystal's structure or ground state is in some doubt; see the notes after the results.", "values": {"mean_charges_e": {"Fe": 0.9, "S": -0.9}, "mean_basin_volumes_Å3": {"Fe": 11.8, "S": 24.9}}, "structure": {"origin_choice": 2, "cell": {"a": 3.824, "c": 5.024}, "sites": [["Fe", "2a", 0.75, 0.25, 0], ["S", "2c", 0.25, 0.25, 0.2506]], "relaxed_in": "r²SCAN+rVV10", "starting_structure": "a measured one from the Crystallography Open Database"}, "ground_state": {"method": "r²SCAN+rVV10", "program": "our DFT code", "energy_above_hull_meV_per_atom": 0, "magnetic_order": "antiferromagnetic"}, "notes_on_the_results": {"notes": ["The remaining notes are on the crystal's structure and ground state.", "Its volume ends 8% larger than in the measured structure from which it began, which is beyond the usual error.", "Only estimates put some other structures of this formula higher, so one may still be lower. They rest partly on stored DFT results in our DFT code's r²SCAN, shifted by a fit to the scale of our DFT code's r²SCAN+rVV10, and partly on a structure that a learned potential relaxed, and DFT didn't.", "In its magnetic order, a distortion strains the crystal by up to 2.0%, which is averaged out in the structure that is given."]}, "run_times": {"this_property": ["Our DFT code, r²SCAN+rVV10 single point with Bader charges (8 atoms, 245 k-points, spin-polarised): 20 s on 4 vCPUs (AMD EPYC)."]}}